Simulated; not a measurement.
{"formula": "SrTiSi3O9", "space_group": "P-6c2", "property": "relaxed structure and formation energy", "method": {"name": "r²SCAN", "program": "dft", "known_error": "On oxides and halides in our tests, it missed measured formation enthalpies by 0.07 eV per atom and volumes by 1% on average. Its competing phases and elements may have used any of our builds. Put on one zero, their energies agreed within 0.13 meV per atom in nine of ten, but about one magnetic run in fifty ended in another state."}, "notes": ["A learned potential took the relaxation's first steps, and DFT finished it. No distortion of lower symmetry was looked for, except any that an order of spins or orbitals brings, so the crystal may be unstable against one.", "The hull is built from a list of measured and predicted phases of these elements, in the same method. Most of those were relaxed by a learned potential and then loosely by DFT, which in a few left the potential's cell as it was.", "In our tests the cohesive energies of 22 transition metals missed by 0.4 eV per atom on average, and a compound carries its elements' errors in proportion.", "A label such as O1 counts that element's sites, in the structure's order.", "Our list of phases has no other structure of this formula, so none was compared.", "In a wide-gap oxide of Ti, V, Nb, Ta, Mo or W, the gap in r²SCAN is typically 0 to 15% below the measured edge of absorption, by our tests."], "values": {"formation_energy_eV_per_atom": -3.178, "energy_above_hull_meV_per_atom": 8, "cohesive_energy_eV_per_atom": 6.47, "band_gap_eV": 3.67, "gap_is_direct": false, "least_direct_gap_eV": 3.71, "density_g_per_cm3": 3.35, "volume_Å3_per_atom": 12.89, "magnetic_order": "none", "dimensions_of_bonding": 3, "is_polar": false, "nearest_neighbours_Å": {"Si–O": 1.61, "Ti–O": 1.95, "Sr–O": 2.65}, "neighbours": {"Sr": "12 O (6 at 2.65 and 6 at 3.41 Å)", "Ti": "6 O at 1.95 Å [TiO₆ octahedron, angles 84 to 94°]", "Si": "4 O (2 at 1.61, 1 at 1.63 and 1 at 1.64 Å) [SiO₄ tetrahedron, angles 105 to 114°]", "O1": "2 Si at 1.63 and 1.64 Å (132° apart) and 2 Sr at 3.41 Å", "O2": "1 Si at 1.61 Å, 1 Ti at 1.95 Å (Si–O–Ti 134°) and 1 Sr at 2.65 Å"}, "shortest_distances_of_other_pairs_Å": {"Si–Si": 2.99, "Ti–Si": 3.29, "Sr–Si": 3.67, "Sr–Ti": 3.76}, "lowest_mixture_of_other_formulas": [{"formula": "Sr4Ti5Si4O22", "space_group": "C2/m", "share_of_atoms": 0.5, "formation_energy_eV_per_atom": -3.315, "structure_is_from": "the Materials Project"}, {"formula": "SiO2", "space_group": "P3_221", "share_of_atoms": 0.429, "formation_energy_eV_per_atom": -3.021, "structure_is_from": "the Materials Project"}, {"formula": "SrSiO3", "space_group": "C2/c", "share_of_atoms": 0.071, "formation_energy_eV_per_atom": -3.271, "structure_is_from": "the Materials Project"}], "energy_above_that_mixture_meV_per_atom": 8}, "structure": {"cell": {"a": 6.515, "c": 9.82}, "sites": [["Sr", "2a", 0, 0, 0], ["Ti", "2c", "1/3", "2/3", 0], ["Si", "6k", 0.4383, 0.0429, 0.25], ["O", "6k", 0.4104, 0.2791, 0.25], ["O", "12l", 0.0978, 0.4086, 0.1124]], "relaxed_in": "r²SCAN", "before_relaxation": {"source": "a guess, made by putting other elements into a known structure and scaling its cell", "space_group": "P-6c2", "cell": {"a": 6.549, "c": 9.624}, "sites": [["Sr", "2a", 0, 0, 0], ["Ti", "2c", "1/3", "2/3", 0], ["Si", "6k", 0.4484, 0.0439, 0.25], ["O", "6k", 0.4132, 0.2726, 0.25], ["O", "12l", 0.0969, 0.4213, 0.1128]]}}, "notes_on_the_results": {"notes": ["Through its 12 O, Sr shares faces with 2 Sr, edges with 3 Ti and 6 Si, and corners with 6 Si. Through its 6 O, Ti shares edges with 3 Sr, and corners with 6 Si. Through its 4 O, Si shares edges with 2 Sr, and corners with 2 Sr, 2 Ti and 2 Si (Si–O–Si 132°).", "The formation energy is relative to fcc Sr (ferromagnetic in r²SCAN, unlike the real metal; the moments lower that metal by about 8 meV per Sr atom), ω-Ti (lower in r²SCAN than its usual form), diamond Si and O₂ molecules.", "No moments survive from a start with parallel spins.", "The band gap is indirect, from M to Γ. The least direct gap lies at M."]}, "run_times": {"relaxation_and_ground_state": ["The learned potential PET-MAD, first guess at the structure, which DFT may not use (28 atoms): 17 s on 4 vCPUs (AMD EPYC).", "r²SCAN single point, 2 runs (28 atoms): 40 s (144 k-points) and 42 s (48 k-points, spin-polarised) on 4 vCPUs (AMD EPYC).", "r²SCAN relaxation (28 atoms, 48 k-points, 5 steps): 15 s on 16 vCPUs (AMD EPYC).", "r²SCAN single point with band energies, 2 runs (28 atoms, 48 k-points): 12 s (bands at 20 k-points) and 16 s (bands at 48 k-points) on 16 vCPUs (AMD EPYC).", "Together these used 18 vCPU-minutes."]}}